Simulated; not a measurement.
{"formula": "Zn4GaAl7", "space_group": "P-3m1", "property": "electric field gradients and quadrupole couplings", "method": {"name": "r²SCAN", "program": "dft", "known_error": "In our tests on 74 crystals, 83 quadrupole couplings of various elements lay typically 10% from the measured ones, and within 25% four times in five, though small ones can be far off."}, "caution": "Some of these results are doubtful; see the notes after them.", "structure": {"cell": {"a": 2.83, "c": 26.949}, "sites": [["Zn", "2d", "1/3", "2/3", 0.1681], ["Zn", "2d", "1/3", "2/3", 0.4175], ["Ga", "1a", 0, 0, 0], ["Al", "1b", 0, 0, 0.5], ["Al", "2c", 0, 0, 0.2506], ["Al", "2d", "1/3", "2/3", 0.6647], ["Al", "2d", "1/3", "2/3", 0.9145]], "relaxed_in": "r²SCAN", "starting_structure": "a calculated one from the Alexandria database"}, "values": {"sites": null}, "ground_state": {"method": "r²SCAN", "program": "dft", "energy_above_hull_meV_per_atom": 41, "magnetic_order": "none"}, "notes_on_the_results": {"notes": ["The gradients are for atoms at rest. Vzz is the tensor's principal value of largest size, in 10²¹ V/m², and η its asymmetry. C_Q is the size of eQVzz/h, for ²⁷Al, which has spin 5/2 and Q = +146.6 mb (Stone, IAEA, INDC(NDS)-0833, 2021). A site's number counts its element's sites in the structure's order. None is given as a value, since a gradient at Al didn't settle.", "At Al1, Vzz = +0.30 along c and η = 0, so ²⁷Al has C_Q = 1.06 MHz and its highest NQR line at 0.318 MHz. A coarser mesh of k-points changes it by 9%.", "The gradient at Al2 didn't settle, since its Vzz of about +0.13 changes by 0.08 on a coarser mesh of k-points.", "The gradient at Al3 didn't settle, since its Vzz of about +0.06 changes by 0.09 on a coarser mesh of k-points.", "At Al4, Vzz = +0.70 along c and η = 0, so ²⁷Al has C_Q = 2.47 MHz and its highest NQR line at 0.741 MHz.", "By Löwdin's projections, Al1's p orbital along the axis of Vzz holds 1.07 electrons, and the two across it 0.77 each on average; Al4's p orbital along the axis of Vzz holds 0.84 electrons, and the two across it 0.72 each on average. These counts move charge from anions to cations, so they compare only between sites with like neighbours, and to about 0.03 electron. In our tests such counts followed large changes of a gradient, but not always those of about 10%.", "Vzz at other sites: Zn1 −1.90, Zn2 −2.17, Ga −3.13.", "At another element's site that isn't called unsure, a coarser mesh of k-points may change the gradient by up to a quarter, or by 0.04 × 10²¹ V/m² where it is small."]}, "run_times": {"this_property": ["r²SCAN single point with electric field gradients (12 atoms, 1,152 k-points): 10 s on 16 vCPUs (AMD EPYC).", "r²SCAN single point with electric field gradients (12 atoms, 578 k-points): 16 s on 4 vCPUs (AMD EPYC).", "r²SCAN single point (12 atoms, 578 k-points): 20 s on 4 vCPUs (AMD EPYC).", "Together these used 5.1 vCPU-minutes."]}}